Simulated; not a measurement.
{"formula": "CrOF3", "space_group": "P4_1", "property": "shifts of the vibrations at Γ with pressure", "method": {"name": "harmonic modes at Γ, from force constants by displacements in r²SCAN+U, in cells with 2% less and more volume, with the shape and atoms relaxed, in the same magnetic order", "program": "The DFT code, with our own scripts for the modes and their slopes", "known_error": "We haven't tested a magnet's slopes against measurement, but in 14 insulators without moments, half of 62 measured slopes, all under 10 cm⁻¹ per GPa, were met within 0.4."}, "notes": ["A Grüneisen parameter is −d ln ν/d ln V, and a slope is that times the frequency over the bulk modulus, both at zero pressure and 0 K.", "Under 50 cm⁻¹ neither a Grüneisen parameter nor a slope counts as a value, since a small error in the forces can change them much.", "In our tests, two codes' Grüneisen parameters differed by up to 0.15 for lines above 170 cm⁻¹, and mostly by up to 0.4 for those from 90 to 150, and none under 90 was compared. For a line near 90 cm⁻¹ that pressure softens fast, they were −5.9 and −4.4.", "Polar modes are taken at their transverse frequencies.", "The remaining notes are on the crystal's structure and ground state.", "In our tests on five chlorides and bromides, the gap in r²SCAN with a U was up to 1.5 eV too narrow. We have tested no fluoride, whose gap may be several eV too narrow.", "r²SCAN+U can choose the wrong magnetic order, or give one to a crystal that really has none."], "caution": "Some of these results are doubtful; see the notes after them.", "structure": {"cell": {"a": 5.152, "c": 8.871}, "sites": [["Cr", "4a", 0.0713, 0.3883, 0], ["O", "4a", 0.1827, 0.5792, 0.4143], ["F", "4a", 0.0651, 0.8183, 0.6621], ["F", "4a", 0.0771, 0.6489, 0.1241], ["F", "4a", 0.2944, 0.5554, 0.8768]], "relaxed_in": "r²SCAN+U (U = 1 eV on Cr)", "starting_structure": "a calculated one from the Materials Project"}, "values": {"highest_mode_slope_cm-1_per_GPa": -1.8, "highest_mode_gruneisen_parameter": -0.06, "least_gruneisen_parameter_of_modes_from_50_cm-1": -0.17, "modes": [{"frequency_cm-1": 21, "symmetry": "B", "allowed_in": "Raman", "gruneisen_parameter": null, "slope_cm-1_per_GPa": null, "kinetic_energy_and_motion": "F 45%, O 29%, Cr 26%"}, {"frequency_cm-1": 65, "symmetry": "A", "allowed_in": "Raman and infrared", "gruneisen_parameter": 3.5, "slope_cm-1_per_GPa": 6.3, "kinetic_energy_and_motion": "F 47%, Cr 35%, O 18%"}, {"frequency_cm-1": 89, "symmetry": "A", "allowed_in": "Raman and infrared", "gruneisen_parameter": 0.4, "slope_cm-1_per_GPa": 1.0, "kinetic_energy_and_motion": "F 66%, Cr 20%"}, {"frequency_cm-1": 97, "symmetry": "E", "allowed_in": "Raman and infrared", "gruneisen_parameter": 0.6, "slope_cm-1_per_GPa": 1.7, "kinetic_energy_and_motion": "F 75%, O 22%"}, {"frequency_cm-1": 107, "symmetry": "B", "allowed_in": "Raman", "gruneisen_parameter": 4.5, "slope_cm-1_per_GPa": 13.2, "kinetic_energy_and_motion": "Cr 43%, F 39%, O 19%; shifts CrO groups"}, {"frequency_cm-1": 108, "symmetry": "B", "allowed_in": "Raman", "gruneisen_parameter": 0.8, "slope_cm-1_per_GPa": 2.3, "kinetic_energy_and_motion": "F 80%"}, {"frequency_cm-1": 136, "symmetry": "E", "allowed_in": "Raman and infrared", "gruneisen_parameter": 1.9, "slope_cm-1_per_GPa": 7.0, "kinetic_energy_and_motion": "Cr 39%, F 39%, O 22%; shifts CrO groups"}, {"frequency_cm-1": 147, "symmetry": "E", "allowed_in": "Raman and infrared", "gruneisen_parameter": 2.1, "slope_cm-1_per_GPa": 8.6, "kinetic_energy_and_motion": "F 62%, Cr 25%"}, {"frequency_cm-1": 150, "symmetry": "A", "allowed_in": "Raman and infrared", "gruneisen_parameter": 2.5, "slope_cm-1_per_GPa": 10.2, "kinetic_energy_and_motion": "F 62%, O 21%, Cr 17%"}, {"frequency_cm-1": 177, "symmetry": "B", "allowed_in": "Raman", "gruneisen_parameter": 1.07, "slope_cm-1_per_GPa": 5.1, "kinetic_energy_and_motion": "F 53%, O 39%"}, {"frequency_cm-1": 181, "symmetry": "B", "allowed_in": "Raman", "gruneisen_parameter": 0.73, "slope_cm-1_per_GPa": 3.6, "kinetic_energy_and_motion": "F 71%, Cr 19%"}, {"frequency_cm-1": 188, "symmetry": "A", "allowed_in": "Raman and infrared", "gruneisen_parameter": 1.24, "slope_cm-1_per_GPa": 6.4, "kinetic_energy_and_motion": "F 71%, O 19%"}, {"frequency_cm-1": 192, "symmetry": "E", "allowed_in": "Raman and infrared", "gruneisen_parameter": 1.84, "slope_cm-1_per_GPa": 9.6, "kinetic_energy_and_motion": "F 67%, O 29%"}, {"frequency_cm-1": 212, "symmetry": "A", "allowed_in": "Raman and infrared", "gruneisen_parameter": 1.89, "slope_cm-1_per_GPa": 10.9, "kinetic_energy_and_motion": "F 62%, O 27%"}, {"frequency_cm-1": 215, "symmetry": "B", "allowed_in": "Raman", "gruneisen_parameter": 0.99, "slope_cm-1_per_GPa": 5.8, "kinetic_energy_and_motion": "F 70%, Cr 21%"}, {"frequency_cm-1": 233, "symmetry": "E", "allowed_in": "Raman and infrared", "gruneisen_parameter": 1.01, "slope_cm-1_per_GPa": 6.4, "kinetic_energy_and_motion": "F 70%, O 18%"}, {"frequency_cm-1": 267, "symmetry": "E", "allowed_in": "Raman and infrared", "gruneisen_parameter": 0.69, "slope_cm-1_per_GPa": 5.0, "kinetic_energy_and_motion": "F 72%, O 16%"}, {"frequency_cm-1": 268, "symmetry": "A", "allowed_in": "Raman and infrared", "gruneisen_parameter": 0.72, "slope_cm-1_per_GPa": 5.3, "kinetic_energy_and_motion": "F 80%"}, {"frequency_cm-1": 278, "symmetry": "B", "allowed_in": "Raman", "gruneisen_parameter": 0.32, "slope_cm-1_per_GPa": 2.5, "kinetic_energy_and_motion": "F 73%, O 17%"}, {"frequency_cm-1": 291, "symmetry": "E", "allowed_in": "Raman and infrared", "gruneisen_parameter": 0.14, "slope_cm-1_per_GPa": 1.1, "kinetic_energy_and_motion": "F 79%"}, {"frequency_cm-1": 295, "symmetry": "A", "allowed_in": "Raman and infrared", "gruneisen_parameter": 0.17, "slope_cm-1_per_GPa": 1.4, "kinetic_energy_and_motion": "F 87%"}, {"frequency_cm-1": 317, "symmetry": "B", "allowed_in": "Raman", "gruneisen_parameter": 0.76, "slope_cm-1_per_GPa": 6.6, "kinetic_energy_and_motion": "F 85%"}, {"frequency_cm-1": 338, "symmetry": "A", "allowed_in": "Raman and infrared", "gruneisen_parameter": 0.07, "slope_cm-1_per_GPa": 0.6, "kinetic_energy_and_motion": "O 47%, F 30%, Cr 23%; turns CrO groups"}, {"frequency_cm-1": 346, "symmetry": "B", "allowed_in": "Raman", "gruneisen_parameter": 0.44, "slope_cm-1_per_GPa": 4.1, "kinetic_energy_and_motion": "F 85%"}, {"frequency_cm-1": 346, "symmetry": "E", "allowed_in": "Raman and infrared", "gruneisen_parameter": 0.3, "slope_cm-1_per_GPa": 2.8, "kinetic_energy_and_motion": "F 55%, O 32%"}, {"frequency_cm-1": 351, "symmetry": "A", "allowed_in": "Raman and infrared", "gruneisen_parameter": 0.38, "slope_cm-1_per_GPa": 3.6, "kinetic_energy_and_motion": "F 64%, O 32%"}, {"frequency_cm-1": 360, "symmetry": "E", "allowed_in": "Raman and infrared", "gruneisen_parameter": 0.31, "slope_cm-1_per_GPa": 3.0, "kinetic_energy_and_motion": "F 60%, O 33%"}, {"frequency_cm-1": 366, "symmetry": "B", "allowed_in": "Raman", "gruneisen_parameter": 0.12, "slope_cm-1_per_GPa": 1.2, "kinetic_energy_and_motion": "O 39%, F 38%, Cr 23%; turns CrO groups"}, {"frequency_cm-1": 376, "symmetry": "B", "allowed_in": "Raman", "gruneisen_parameter": 0.29, "slope_cm-1_per_GPa": 3.0, "kinetic_energy_and_motion": "F 37%, O 35%, Cr 28%; turns CrO groups"}, {"frequency_cm-1": 393, "symmetry": "E", "allowed_in": "Raman and infrared", "gruneisen_parameter": 0.24, "slope_cm-1_per_GPa": 2.6, "kinetic_energy_and_motion": "F 52%, Cr 36%"}, {"frequency_cm-1": 409, "symmetry": "A", "allowed_in": "Raman and infrared", "gruneisen_parameter": 0.13, "slope_cm-1_per_GPa": 1.4, "kinetic_energy_and_motion": "F 51%, Cr 41%"}, {"frequency_cm-1": 450, "symmetry": "A", "allowed_in": "Raman and infrared", "gruneisen_parameter": 0.86, "slope_cm-1_per_GPa": 10.6, "kinetic_energy_and_motion": "F 96%; stretches Cr–F"}, {"frequency_cm-1": 501, "symmetry": "E", "allowed_in": "Raman and infrared", "gruneisen_parameter": 0.61, "slope_cm-1_per_GPa": 8.3, "kinetic_energy_and_motion": "F 84%, Cr 15%; stretches Cr–F"}, {"frequency_cm-1": 525, "symmetry": "B", "allowed_in": "Raman", "gruneisen_parameter": 0.48, "slope_cm-1_per_GPa": 6.8, "kinetic_energy_and_motion": "F 71%, Cr 28%; stretches Cr–F"}, {"frequency_cm-1": 583, "symmetry": "A", "allowed_in": "Raman and infrared", "gruneisen_parameter": -0.17, "slope_cm-1_per_GPa": -2.7, "kinetic_energy_and_motion": "F 68%, Cr 31%; stretches Cr–F"}, {"frequency_cm-1": 617, "symmetry": "E", "allowed_in": "Raman and infrared", "gruneisen_parameter": -0.06, "slope_cm-1_per_GPa": -0.9, "kinetic_energy_and_motion": "F 70%, Cr 29%; stretches Cr–F"}, {"frequency_cm-1": 617, "symmetry": "B", "allowed_in": "Raman", "gruneisen_parameter": 0.16, "slope_cm-1_per_GPa": 2.6, "kinetic_energy_and_motion": "F 80%, Cr 20%; stretches Cr–F"}, {"frequency_cm-1": 698, "symmetry": "A", "allowed_in": "Raman and infrared", "gruneisen_parameter": -0.08, "slope_cm-1_per_GPa": -1.5, "kinetic_energy_and_motion": "F 71%, Cr 29%; stretches Cr–F"}, {"frequency_cm-1": 706, "symmetry": "B", "allowed_in": "Raman", "gruneisen_parameter": 0.0, "slope_cm-1_per_GPa": 0.1, "kinetic_energy_and_motion": "F 74%, Cr 25%; stretches Cr–F"}, {"frequency_cm-1": 732, "symmetry": "E", "allowed_in": "Raman and infrared", "gruneisen_parameter": 0.03, "slope_cm-1_per_GPa": 0.7, "kinetic_energy_and_motion": "F 70%, Cr 30%; stretches Cr–F"}, {"frequency_cm-1": 1083, "symmetry": "B", "allowed_in": "Raman", "gruneisen_parameter": -0.06, "slope_cm-1_per_GPa": -1.8, "kinetic_energy_and_motion": "O 76%, Cr 23%; stretches Cr–O"}, {"frequency_cm-1": 1085, "symmetry": "A", "allowed_in": "Raman and infrared", "gruneisen_parameter": -0.07, "slope_cm-1_per_GPa": -2.0, "kinetic_energy_and_motion": "O 76%, Cr 24%; stretches Cr–O"}, {"frequency_cm-1": 1088, "symmetry": "E", "allowed_in": "Raman and infrared", "gruneisen_parameter": -0.06, "slope_cm-1_per_GPa": -1.8, "kinetic_energy_and_motion": "O 76%, Cr 24%; stretches Cr–O"}], "bulk_modulus_GPa": 37, "percent_change_of_axes_for_1_percent_of_volume": {"a": 0.36, "c": 0.27}}, "ground_state": {"method": "r²SCAN+U", "program": "dft", "energy_above_hull_meV_per_atom": 165, "magnetic_order": "ferromagnetic"}, "notes_on_the_results": {"notes": ["In its harmonic spectrum, by frozen waves, a mode at Γ or on the zone's boundary is too soft, beside the calculation's noise, to be sure of its frequency or that it's real."]}, "run_times": {"this_property": ["r²SCAN+U relaxation in a fixed cell, 5 runs (20 atoms, 150 k-points, spin-polarised): from 21 s (2 steps) to 49 s (5 steps) on 16 vCPUs (AMD EPYC), summing to 3.1 min.", "r²SCAN+U finite-difference Γ-point phonons with their ground state, 3 runs (20 atoms, 64 k-points, spin-polarised): 3.9 to 9.4 min each on 16 vCPUs, summing to 18 min.", "Together these used 5.5 vCPU-hours."]}}